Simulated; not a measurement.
{"formula": "La4SnBi2", "space_group": "I-42d", "property": "surface energy and work function", "of": {"face": "(0 0 1)", "terminations": ["half a plane of La, with Sn at 0.50 Å beneath it as cut", "half a plane of La, with 2 Bi at 0.73 Å beneath it as cut"]}, "method": {"name": "r²SCAN+rVV10 on a slab", "program": "dft", "known_error": "In our r²SCAN tests on four faces of Fe and Ni, work functions were 0.25 to 1.0 eV too low, and Fe's mean surface energy matched measurement; other magnets' are untested."}, "notes": ["The slab was started in the crystal's magnetic order, and no other was tried at the face.", "The surface stress is rough: in our test on one face of a metal, it went from 0.8 to 1.9 N/m with the mesh and the thickness.", "The cut leaves half of one plane on each side, and a face that ends in a whole plane can have very different values.", "The slab's two sides differ, so its energy and stress are their means, and any pair of numbers is in the order of the terminations.", "The slab is bare and stoichiometric. A learned potential (PET-OMat) chose its cut and starting positions, from which r²SCAN+rVV10 relaxed it, with its middle held. A reconstruction may have been missed, and no other thickness was tried.", "The values leave out spin–orbit coupling."], "caution": "Some of these results are doubtful; see the notes after them.", "values": {"mean_surface_energy_J_per_m2": 0.94, "work_function_eV": [2.78, 3.24], "mean_tensile_surface_stress_averaged_over_directions_N_per_m": 0.2, "outer_atoms_move_out_from_slab_middle_A": [{"La": -0.3}, {"La": -1.0}]}, "structure": {"cell": {"a": 9.815, "c": 9.87}, "sites": [["La", "16e", 0.069, 0.1826, 0.3006], ["Sn", "4a", 0, 0, 0], ["Bi", "8d", 0.3783, 0.25, 0.125]], "relaxed_in": "r²SCAN+rVV10", "starting_structure": "a calculated one from the Materials Project", "slab": {"atoms": 42, "thickness_A": 14.8, "surface_cell": {"a": 9.81, "b": 9.81, "gamma": 90.0}}}, "ground_state": {"method": "r²SCAN+rVV10", "program": "dft", "energy_above_hull_meV_per_atom": 7, "magnetic_order": "ferromagnetic"}, "notes_on_the_results": {"notes": ["Relaxing forms new La–Bi bonds of 3.41 Å in place of severed ones.", "It moves La atoms by up to 2.2 Å, so the values are of a face that has rearranged, and may no longer end as it was cut.", "The cut breaks 10.4 La–Bi (3.27 to 3.56 Å), 6.2 La–Sn (3.23 to 3.53 Å) and 5.2 La–La (3.71 to 3.84 Å) bonds per nm², for the two new faces together.", "Another cut of this face gives 0.99 J/m², as the mean of its two sides.", "Another cut of this face gives 1.0 J/m².", "The remaining notes are on the crystal's structure and ground state.", "DFT often gives a metal weak moments that the real one lacks, so this one's may not be real."]}, "run_times": {"this_property": ["The learned potential PET-OMat, first guess at the structure, which DFT may not use (14 atoms): 7 s on 4 vCPUs (Intel Xeon).", "The learned potential PET-OMat, screening and relaxations of candidate slabs, 4 runs (at most 96 atoms): from 48 s (1 face) to 2.3 min (12 faces) on 16 vCPUs, summing to 5.2 min.", "r²SCAN+rVV10 relaxation in a fixed cell, 5 runs (spin-polarised, cell with vacuum): from 4.3 min (42 atoms, 16 k-points, 5 steps) to 19 min (42 atoms, 16 k-points, 6 steps) on 16 vCPUs, summing to 41 min.", "r²SCAN+rVV10 relaxation in a fixed cell, 3 runs (56 atoms, 15 k-points, spin-polarised, cell with vacuum, 5 steps): 4.5 to 16 min each on 32 vCPUs, summing to 28 min.", "r²SCAN+rVV10 single point, 7 runs (spin-polarised): from 3.4 min (14 atoms, 490 k-points) to 17 min (42 atoms, 36 k-points, cell with vacuum) on 16 vCPUs, summing to 54 min.", "r²SCAN+rVV10 single point (14 atoms, 490 k-points, spin-polarised): 10 s on one H100 GPU.", "r²SCAN+rVV10 single point, 5 runs (spin-polarised): from 5.2 min (28 atoms, 280 k-points) to 10 min (56 atoms, 28 k-points, cell with vacuum) on 32 vCPUs, summing to 40 min.", "Together these used 63 vCPU-hours and 10 s of an H100.", "These runs were for 8 cuts of its faces together."]}}